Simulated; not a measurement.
{"molecule": "BPhCl2", "what": "The cross section and rate for the ionisation of dichloro(phenyl)borane by electrons, with its polarisability, in the gas", "formula": "C6H5BCl2", "ligands": {"Ph": "phenyl"}, "about": "Each species is calculated as one molecule in vacuum, in its lowest form found. Molecules are chosen to fill series, and some have never been made.", "series": ["The ions of MPhCl2, in the gas", "The ions of BCl2X, in the gas", "The ions of BPhX2, in the gas"], "method": {"structure": "The lowest form found of the neutral, a singlet, from starts that the learned potential OrbMol-v2 proposed. It was relaxed in ωB97X-D3(BJ), in PySCF.", "cross_section": "The binary-encounter-Bethe (BEB) model of Kim and Rudd (Phys. Rev. A 50, 3954), a formula with no fitted constant, on the binding and kinetic energies of Hartree–Fock orbitals from PySCF 2.15.1. Those are in def2-TZVP. The level with the largest share (100%) of the orbital that ωB97X-D3(BJ)'s ion lacks is moved to ωB97M-V's vertical ionisation energy, as is any that lies above that, and the others keep Hartree–Fock's energies, which are often too deep. The rates depend strongly on those levels, so they're rougher than the peak. It's the total over all the ions that a collision gives, but leaves out excitation followed by autoionisation. Orbitals of like energies are listed together. Atoms beyond Ne have that basis uncontracted, and SBKJC core potentials, after Huo and Kim (Chem. Phys. Lett. 319, 576). Ionisation from those cores is left out.", "on_G₀W₀'s_levels": "The same sum, on ωB97X-D3(BJ)'s orbitals in that basis, with their binding energies from PySCF's G₀W₀ (density-fitted, by analytic continuation), and with no level moved. Each estimates a band of the photoelectron spectrum, without spin–orbit coupling, though beyond about 20 eV a real band often breaks up into satellites. Levels that DFT puts deeper than 40 eV only keep DFT's energies, and are marked so. A level's make-up is Löwdin's, in the free atoms' orbitals.", "dipole_and_polarisability": "ωB97M-V without its VV10 term, in PySCF, with all electrons in x2c-TZVPPall and diffuse functions. The polarisability is the electronic part alone, from the dipole in small static fields."}, "checks_against_measurements": ["On 13 measured peak cross sections of main-group molecules (etchants, CO2 and halides of Si, Ga, Ge and Sn), BEB on Hartree–Fock's levels is off by a mean of 1.54 Å² (20.6%), and it misses the limits that were set beforehand (20% in values, 50% in their differences, and 85% of those with the right sign). Its mean signed error is -9.8%, and its largest is 3.71 Å². Its differences between related molecules are 38% off, and 10 of the 11 that are clearly not zero have the right sign. On those 13, BEB on G₀W₀'s levels is off by 22.7%, and misses the limits too. On 7 more (alcohols, oxides of nitrogen and C2H2), which are too few to judge, the two are off by 12.5% and 20.6%, or 16.1% and 19.5% with a rough value for SiMe4.", "The rates, and the cross sections away from the peak, aren't checked.", "On 240 measured photoelectron bands up to 20 eV, of 50 small closed-shell molecules with no metal (matched in order), G₀W₀ is off by a mean of 0.24 eV (1.6%) and at most 1.0 eV, which passes the limit of 3% that was set beforehand. On 58 measured first bands of closed shells, many with heavy atoms, G₀W₀ is off by a mean of 0.15 eV (1.3%) and at most 0.5 eV, which passes the limit of 3% that was set beforehand. Radicals' aren't checked.", "On 16 measured polarisabilities (of hydrides, halides, three metallocenes and OsO4), ωB97M-V is off by a mean of 0.31 Å³ (3.6%), which passes the limit of 6% that was set beforehand, as do its trends. It had no case like this one, so this counts as unchecked."], "vertical_ionisation_energy_eV": {"ωB97M-V": 9.5, "PBE0-D3(BJ)": 9.46, "r²SCAN-D4": 9.41, "B2GP-PLYP-D3(BJ)": 9.57, "CCSD(T)": 9.65}, "Hartree–Fock_orbitals_[binding_eV,kinetic_eV,electrons]": [[9.5, 27.9, 2, "moved to the ionisation energy"], [9.7, 27.5, 2], [12.2, 26.2, 2], [12.5, 30.4, 2], [12.6, 23.6, 2], [13.6, 23.1, 2], [13.8, 36.0, 4], [14.5, 21.4, 2], [15.2, 27.7, 2], [16.2, 31.0, 4], [17.2, 32.0, 2], [17.4, 37.7, 2], [18.5, 31.4, 2], [19.8, 26.6, 2], [22.8, 38.9, 4], [28.0, 41.9, 4], [29.8, 15.7, 2], [31.0, 19.2, 2], [31.7, 36.0, 2], [209.7, 296.8, 2], [306.1, 435.9, 12]], "BEB_cross_section_Å²": {"10 eV": 0.131, "12 eV": 0.786, "15 eV": 2.59, "20 eV": 6.77, "30 eV": 13.0, "50 eV": 18.4, "70 eV": 19.5, "100 eV": 18.9, "200 eV": 14.9, "500 eV": 8.7, "1000 eV": 5.26}, "its_peak": {"eV": 74, "Å²": 19.5}, "BEB_rate_coefficient_for_Maxwellian_electrons_m³_per_s": {"kT = 2 eV": {"value": 4.6e-16, "with_the_methods'_highest_and_lowest_ionisation_energies": [4.4e-16, 4.7e-16]}, "kT = 3 eV": {"value": 3.7e-15, "with_the_methods'_highest_and_lowest_ionisation_energies": [3.6e-15, 3.8e-15]}, "kT = 5 eV": {"value": 2.5e-14, "with_the_methods'_highest_and_lowest_ionisation_energies": [2.4e-14, 2.5e-14]}, "kT = 10 eV": {"value": 1.3e-13, "with_the_methods'_highest_and_lowest_ionisation_energies": [1.3e-13, 1.3e-13]}}, "on_G₀W₀'s_levels": {"G₀W₀_levels_[binding_eV,kinetic_eV,electrons,make-up]": [[9.6, 29.8, 4, "94% C 2p"], [11.5, 26.7, 2, "96% Cl 3p"], [11.6, 32.1, 2, "61% Cl 3p, 30% C 2p"], [11.9, 24.0, 2, "99% Cl 3p"], [12.6, 36.2, 4, "57% C 2p, 22% H 1s"], [12.8, 23.1, 2, "55% Cl 3p, 33% C 2p"], [13.4, 22.9, 2, "65% C 2p, 20% Cl 3p"], [14.2, 28.9, 2, "68% Cl 3p"], [14.8, 31.9, 4, "61% C 2p"], [15.7, 35.4, 4, "58% C 2p"], [16.8, 30.6, 2, "34% Cl 3p, 23% C 2p"], [17.9, 26.9, 2, "57% C 2p"], [20.0, 39.5, 4, "50% C 2p, 30% C 2s"], [23.8, 42.7, 4, "58% C 2s, 26% C 2p"], [25.2, 15.8, 2, "78% Cl 3s, 20% B 2p"], [26.2, 24.8, 2, "46% Cl 3s, 24% C 2s"], [26.7, 31.2, 2, "49% C 2s, 24% Cl 3s"], [189.0, 296.4, 2, "99% B 1s", "DFT's"], [280.1, 435.4, 12, "99% C 1s", "DFT's"]], "BEB_cross_section_Å²": {"10 eV": 0.112, "12 eV": 0.829, "15 eV": 3.29, "20 eV": 8.29, "30 eV": 15.4, "50 eV": 21.1, "70 eV": 22.1, "100 eV": 21.3, "200 eV": 16.6, "500 eV": 9.63, "1000 eV": 5.8}, "its_peak": {"eV": 71, "Å²": 22.1}, "BEB_rate_coefficient_for_Maxwellian_electrons_m³_per_s": {"kT = 2 eV": 5.4e-16, "kT = 3 eV": 4.5e-15, "kT = 5 eV": 3e-14, "kT = 10 eV": 1.6e-13}, "agreement": "Its first level, at 9.58 eV, is 1% above ωB97M-V's vertical ionisation energy. Its peak is 13% above that on Hartree–Fock's levels, and its rate at kT = 3 eV is 21% above theirs."}, "in_ωB97M-V": {"dipole_moment_D": 2.33, "mean_polarisability_Å³": 16.8}, "atoms_in_ωB97X-D3(BJ)_Å": "B 0.000 0.000 0.000; C 1.023 -2.236 0.754; C 0.987 -3.422 1.485; C -0.119 -3.709 2.290; C -1.186 -2.811 2.362; C -1.146 -1.626 1.629; C -0.042 -1.317 0.813; H 1.889 -2.014 0.126; H 1.822 -4.125 1.429; H -0.149 -4.639 2.864; H -2.051 -3.036 2.991; H -1.982 -0.925 1.688; Cl 1.368 0.409 -1.021; Cl -1.318 1.158 0.054", "run_times": ["ωB97X-D3(BJ) relaxations of a neutral species, with its vibrations, and its single points in four functionals and with spin–orbit coupling, and its ions at that structure, its Hartree–Fock orbitals and its dipole in small fields, in PySCF (14 atoms): 637 s on 8 vCPUs (AMD EPYC).", "ωB97X-D3(BJ) single points of a neutral and its cation, with the neutral's Hartree–Fock orbitals and G0W0 levels, in PySCF (14 atoms): 115 s on 8 vCPUs (AMD EPYC)."]}